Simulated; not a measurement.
{"formula": "DyMnGe", "space_group": "Pnma", "property": "optical response and colour of a metal", "method": {"name": "r²SCAN", "program": "our DFT code", "known_error": "In our tests on 21 metals, its reflectance near 633 nm missed the measured one by 4 percentage points in the median, but by 19 to 28 in copper, TiN and AuAl₂, and in an earlier test by 38 in VN."}, "notes": ["The spectrum is that of independent particles, without local fields or spin–orbit coupling. The free electrons' damping isn't calculated, but taken as 0.1 eV. The transitions between bands are smeared by 0.1 eV, and their lifetimes, which would smooth peaks and dips, are left out.", "A reflectance is a flat surface's at normal incidence, and the colour is that of its mirror reflection in daylight. They and ε are means over polarisations. The film is free-standing and has that mean ε, and the sunlight is AM1.5G. The sphere is far smaller than the wavelength, and a value for a range is a mean over photon energy. The dip is the lowest clear local minimum from 390 to 750 nm, and its place is only rough.", "These are the figures of the magnetic order that is given, and can change much with that order. The plasma energy and colour can be far off if the moments are false. The 4f electrons of Dy are held in the core, so every transition from or to them is missing.", "The lowest plasmon is taken as the first energy at which ε₁ rises through zero with an ε₂ under 2, or under 5 if that zero is sharp. The strongest peak of energy loss can lie far higher. Over 8 eV ε₁ often grazes zero, so the plasmon can be many eV wide, and another zero could have counted. Its energy hasn't been tested against measurement.", "The remaining notes are on the crystal's structure and ground state.", "Dy is calculated as trivalent, with its 4f electrons held in the core, so their moment and levels are left out. Its PAW file is pslibrary's, regenerated with an added f projector that was set by agreement with VASP.", "A non-collinear magnetic order, of which none was calculated, may be lower.", "r²SCAN can give a metal moments that are too large, or that the real one lacks, and can choose the wrong order.", "r²SCAN's large moments on Mn made several metals' volumes over 5% too large in our tests."], "structure": {"cell": {"a": 7.032, "b": 4.143, "c": 8.13}, "sites": [["Dy", "4c", 0.0222, 0.25, 0.1817], ["Mn", "4c", 0.1428, 0.25, 0.5614], ["Ge", "4c", 0.2737, 0.25, 0.8818]], "relaxed_in": "r²SCAN", "starting_structure": "a measured one from the Crystallography Open Database"}, "values": {"unscreened_plasma_energy_of_free_electrons_eV": 1.91, "least_unscreened_plasma_energy_over_polarisations_eV": 1.8, "polarisation_of_plasmon_and_onset": "none, as they are those of the mean ε", "lowest_plasmon_eV": 15.68, "interband_onset_eV": null, "reflectance_percent": {"450 nm": 46, "550 nm": 44, "633 nm": 43, "650 nm": 44}, "permittivity_at_633_nm": {"ε1": 4.9, "ε2": 14}, "dip_in_reflectance": {"wavelength_nm": 620, "reflectance_percent": 42}, "interband_ε2": {"0.5 eV": 35, "0.75 eV": 26, "1 eV": 21, "1.25 eV": 23, "1.5 eV": 21, "2 eV": 14, "3 eV": 11, "5 eV": 9.4}, "colour_CIELAB": {"L*": 73, "a*": -2, "b*": -3, "C*": 3}, "sunlight_absorbed_by_an_opaque_piece_percent": 52, "daylight_through_a_10_nm_film_percent": 28, "width_of_hyperbolic_range_eV": 0.0, "absorption_of_a_small_sphere_in_water_um2_per_um3": {"400 to 700 nm": 15, "700 to 1350 nm": 5.4}, "mean_interband_ε2_from_800_to_2500_nm": 24}, "ground_state": {"method": "r²SCAN", "program": "our DFT code", "energy_above_hull_meV_per_atom": 0, "magnetic_order_without_4f_moments": "antiferromagnetic"}, "notes_on_the_results": {"notes": ["The free electrons' plasma energy is 1.91 eV (1.8 along a, 1.9 along b and 2.0 along c). The mean ε₁ first rises through zero at 0.42 eV, but with an ε₂ of 43 that is too damped to count as a plasmon. The lowest zero that is sharp, or has little loss, is the plasmon at 15.68 eV.", "Up to 8 eV, the mean ε₂ of the transitions between bands has a local peak of 18 at 2.5 eV. It is already over 1 at 0.3 eV, the lowest energy that is looked at, so no onset is given. A clear window, in which it stays under 1 just above the plasmon, is looked for only where the plasmon lies under 5 eV.", "At 633 nm, depending on the polarisation, it reflects 45% along a, 42% along b and 41% along c, a contrast of 4 points.", "The absorption of a small sphere of it in water has no strong, clear peak between 0.5 and 5 eV, but rises to 48 μm² per μm³ by 5 eV. The sphere's plasmon needs ε₁ near −3.5 and a small ε₂.", "From 4.55 eV to 5.34 eV, ε₁ is negative for one polarisation and positive for another, and that is the widest of several such stretches. But to count as hyperbolic it has to be larger in size than ε₂ in both, and no such range is 0.05 eV wide. Within that stretch it comes nearest at 5.12 eV, where ε is 0.85 + 9.8i along a, −0.15 + 9.9i along b and −0.24 + 8.3i along c."]}, "run_times": {"this_property": ["Our DFT code, r²SCAN single point with independent-particle optics (12 atoms, 360 k-points, 109 empty bands, spin-polarised): 86 min on 16 vCPUs (AMD EPYC)."]}}